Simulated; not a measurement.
{"formula": "InMoSbO6", "space_group": "P4_2nm", "property": "band gap and magnetic moments under pressure", "method": {"name": "r²SCAN, from cells of slightly less and more volume with the shape and atoms relaxed, at 0 K", "program": "dft", "known_error": "In our tests of r²SCAN on nine mostly stiff crystals without moments, the gap's dE/d ln V was on average 1.0 eV from the measured one and its dE/dP 7 meV per GPa, though a soft crystal's error per GPa can be many times that, and those tests say nothing of a magnet's slopes."}, "notes": ["The slopes leave out spin–orbit coupling, which can change them.", "The remaining notes are on the crystal's structure and ground state.", "r²SCAN can choose the wrong magnetic order, or give one to a crystal that really has none."], "caution": "Some of these results are doubtful; see the notes after them.", "values": {"gap_slope_with_pressure_meV_per_GPa": -3.8, "gap_slope_with_log_volume_eV": 0.79, "least_direct_gap_slope_with_log_volume_eV": 1.01, "log_moment_slope_with_log_volume": 0.16, "hydrostatic_bulk_modulus_GPa": 208}, "structure": {"cell": {"a": 4.741, "c": 9.609}, "sites": [["In", "2a", 0, 0, 0], ["Mo", "2a", 0, 0, 0.3323], ["Sb", "2a", 0, 0, 0.6665], ["O", "4c", 0.1843, 0.1843, 0.5017], ["O", "4c", 0.2004, 0.2004, 0.8227], ["O", "4c", 0.2033, 0.2033, 0.1733]], "relaxed_in": "r²SCAN", "starting_structure": "a calculated one from the Alexandria database"}, "ground_state": {"method": "r²SCAN", "program": "dft", "energy_above_hull_meV_per_atom": 65, "band_gap_eV": 0.54, "band_gap_with_spin_orbit_eV": 0.54, "magnetic_order": "antiferromagnetic"}, "notes_on_the_results": {"notes": ["With 2% less and more volume (steps of 0.02 in ln V), and the shape and atoms relaxed, in the same magnetic order, the pressure changes by +4.38 and −3.96 GPa, which is a bulk modulus of 208 GPa. Each 1% of volume changes a by 0.40% and c by 0.20%.", "The r²SCAN gap changes by −15 meV when squeezed and by +17 meV when stretched, so dE/d ln V is 0.79 eV and dE/dP is −3.8 meV per GPa.", "The least direct gap changes by −19 meV when squeezed and by +22 meV when stretched, so its dE/d ln V is 1.01 eV and its dE/dP is −4.8 meV per GPa.", "The integral of the spin density's size, which is 0.23 μB per atom, changes by −0.31% when squeezed and by +0.35% when stretched, so d ln m/d ln V is 0.16.", "A slope of under 1 eV in the volume is within the method's error, so even its sign is unsure.", "The remaining notes are on the crystal's structure and ground state.", "In its magnetic order, a distortion strains the crystal by up to 0.6% and shifts atoms by up to 0.03 Å, which is averaged out in the structure that is given.", "Without a U, the gap in r²SCAN of a compound with moments on an open d shell can be several times too narrow."]}, "run_times": {"this_property": ["r²SCAN relaxation in a fixed cell, 7 runs (36 atoms, 90 k-points, spin-polarised): from 2.5 min (4 steps) to 5.8 min (7 steps) on 16 vCPUs (AMD EPYC), summing to 25 min.", "r²SCAN single point with band energies, 3 runs (36 atoms, 90 k-points, bands at 70 k-points, spin-polarised): 93 s to 2.2 min each on 16 vCPUs (AMD EPYC), summing to 5.6 min.", "Together these used 8.2 vCPU-hours."]}}